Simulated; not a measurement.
{"formula": "InMoO4", "space_group": "Cmmm", "property": "pair of antisites", "of": {"defect": "In and Mo on each other's sites", "charge": 0}, "method": {"name": "r²SCAN+U (U = 2.7 eV on Mo) supercell, relaxed in a fixed cell", "program": "dft", "known_error": "It wasn't checked against measurement; in our tests larger cells changed it by up to 0.52 eV, and may change it by more where the two atoms aren't neighbours or leave their sites."}, "notes": ["Two nearby atoms of unlike elements, from among In and Mo, were exchanged in a ferromagnetic supercell of 96 atoms that repeats every 11.5 Å, and all atoms were relaxed in the fixed cell.", "Only the neutral defect was calculated, though in a crystal with a gap a charged one may cost less.", "The remaining notes are on the crystal's structure and ground state.", "The gap in r²SCAN+U may be too narrow, but a U on Mo or W can also open a gap in a crystal that is really a metal.", "r²SCAN+U can choose the wrong magnetic order, or give one to a crystal that really has none.", "A U can give moments to a compound with one d electron that really has none, as it does the metal SrVO₃, and VO₂, whose ions really pair."], "caution": "Some of these results are doubtful; see the notes after them.", "structure": {"cell": {"a": 6.645, "b": 6.781, "c": 3.209}, "sites": [["In", "2a", 0, 0, 0], ["Mo", "2c", 0.5, 0, 0.5], ["O", "4h", 0.2156, 0, 0.5], ["O", "4i", 0, 0.3165, 0]], "relaxed_in": "r²SCAN+U (U = 2.7 eV on Mo)", "starting_structure": "a calculated one from the Alexandria database"}, "values": {"energy_to_exchange_two_nearby_atoms_eV": 1.05}, "ground_state": {"method": "r²SCAN+U", "program": "dft", "energy_above_hull_meV_per_atom": 8, "magnetic_order": "ferromagnetic", "kind_of_order_is_decided_in_this_method": false}, "notes_on_the_results": {"notes": ["The cheapest pair is In–Mo (3.69 Å), whose exchange takes 1.05 eV.", "The mean distance to the atoms that were nearest to each site goes from 2.15 to 2.04 Å with Mo on In's site (6 O) and from 1.98 to 2.17 Å with In on Mo's site (6 O, which end at 2.02 to 2.33 Å).", "The exchanged atoms' moments: Mo +1.1 μB, against +0.6 on its own site. Each is counted in a sphere whose size follows the atom's shortest bond, so part of a change can come from that. The crystal's gap in r²SCAN+U is 1.59 eV, and the swap leaves no level deep in it, and no free electrons or holes. Its empty levels lie down to about 0.1 eV under the conduction band.", "With a U, electrons can settle in several states. Those beside the swap weren't fully searched, and no start moved an electron between atoms, so a lower state may have been missed.", "A learned potential (PET-OMat) gave DFT its first guesses, and found no other low minimum by pushing the atoms around this pair, leaving aside any in which it goes back. Also relaxed: In–Mo (3.75 Å), 0.12 eV higher.", "The remaining notes are on the crystal's structure and ground state.", "The magnetic order is undecided, since the lowest states are too close to rank with confidence.", "The gap depends on the order: in r²SCAN+U and on the same k-points, another state, with opposed spins and no net moment, has a gap that is 0.22 eV wider.", "A U works against bonds between atoms of Mo or W, and favours moments in their place. In this crystal, atoms of Mo or W have moments, and their polyhedra share edges or faces. Not all such neighbours really bond. But if these do, their moments, their couplings and the gap may be false, and a form with shorter bonds may be more stable. An oxide may also seem much more stable than it is: of 36 with such moments, the U lowered the energy above the hull in 28, and by over 100 meV per atom in 11."]}, "run_times": {"this_property": ["The learned potential PET-OMat, relaxations of a supercell with an antisite pair (96 atoms, 2 defect positions): 53 s on 16 vCPUs (AMD EPYC).", "r²SCAN+U relaxation in a fixed cell, 3 runs (96 atoms, 4 k-points, spin-polarised): from 53 s (5 steps) to 2.2 min (7 steps) on 16 vCPUs (AMD EPYC), summing to 4.8 min.", "r²SCAN+U single point, 4 runs (96 atoms, spin-polarised): from 53 s (4 k-points) to 81 s (16 k-points) on 16 vCPUs (AMD EPYC), summing to 4.6 min.", "r²SCAN+U single point, 2 runs (6 atoms, spin-polarised): 7 s (64 k-points) and 10 s (256 k-points) on 4 vCPUs (AMD EPYC).", "Together these used 2.8 vCPU-hours.", "Its runs, timed or not, include those on the perfect crystal."]}}